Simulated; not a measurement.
{"formula": "V2MoB6", "space_group": "P6/mmm", "property": "plasma frequency and Fermi velocity", "method": {"name": "r²SCAN", "program": "The DFT code and BoltzTraP2 26.3.1", "known_error": "In our tests on 28 metals, its plasma frequencies missed the measured ones by 13% in the median and were mostly too high, most of all in the magnets Fe and FeSn, at 1.7 and 2.6 times the measured."}, "notes": ["BoltzTraP2 interpolated the bands from 3720 irreducible k-points. The sums over the Fermi surface are at 300 K, without spin–orbit coupling. The plasma frequency is Drude's, unscreened. All electrons are taken to have one mean free path λ, which isn't calculated. Correlations that make electrons heavier are left out."], "structure": {"cell": {"a": 5.231, "c": 3.075}, "sites": [["V", "2c", "1/3", "2/3", 0], ["Mo", "1a", 0, 0, 0], ["B", "6k", 0.3374, 0, 0.5]], "relaxed_in": "r²SCAN", "starting_structure": "a calculated one from the Alexandria database"}, "values": {"plasma_frequency_eV": 5.56, "rms_fermi_velocity_1e5_m_per_s": 5.08, "resistivity_times_mean_free_path_1e-16_ohm_m2": 8.78, "lowest_plasma_frequency_eV": 5.02, "highest_plasma_frequency_eV": 6.51, "resistivity_times_mean_free_path_along_best_axis_1e-16_ohm_m2": 6.3, "resistivity_times_mean_free_path_along_worst_axis_1e-16_ohm_m2": 10.9}, "ground_state": {"method": "r²SCAN", "program": "dft", "energy_above_hull_meV_per_atom": 64, "magnetic_order": "none"}, "notes_on_the_results": {"notes": ["The plasma frequency is 5.02 eV in the ab plane and 6.51 along c, with a root mean square of 5.56. On their own k-mesh, these sums have 0.37 states per eV and atom at the Fermi level.", "The resistivity times λ is 10.9 × 10⁻¹⁶ Ω m² in the ab plane and 6.30 along c, with a harmonic mean of 8.78."]}, "run_times": {"this_property": ["r²SCAN single point with band energies, 2 runs (9 atoms, 832 k-points): 7 s (bands at 96 k-points) and 10 s (bands at 231 k-points) on 4 vCPUs (AMD EPYC).", "r²SCAN single point with band energies, 8 runs (9 atoms, 832 k-points): from 5 s (bands at 320 k-points) to 17 s (bands at 1,860 k-points) on 16 vCPUs (AMD EPYC), summing to 65 s.", "BoltzTraP2, band interpolation and Boltzmann transport, 4 runs (9 atoms, 8 bands): from 7 s (96 irreducible k-points) to 22 s (1,430 irreducible k-points) on 4 vCPUs (AMD EPYC), summing to 45 s.", "BoltzTraP2, band interpolation and Boltzmann transport (9 atoms, 8 bands, 3,720 irreducible k-points): 2.2 min on 32 vCPUs (AMD EPYC).", "Together these used 91 vCPU-minutes."]}}